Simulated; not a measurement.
{"formula": "La2AgInS5", "space_group": "Cmc2_1", "property": "Bader charges", "method": {"name": "r²SCAN, with Bader's analysis of the density", "program": "our DFT code", "known_error": "In our tests on over 100 crystals, our DFT code's and VASP's mean charges of an element differed by 0.01 e in the median, and by about 0.3 e at most, in perchlorates, where our DFT code's match a calculation with all the electrons."}, "notes": ["Sites are numbered by element in the order of the structure's list, and are given only where an element's atoms differ by 0.05 e or more.", "A Bader charge is not an oxidation state: in a salt it's usually smaller, and in an alloy it also counts how the atoms share the space.", "Our own script averages the atoms' charges, and gives any maximum of the density on a bond between two like atoms of a non-metal or metalloid to those atoms.", "The remaining notes are on the crystal's structure and ground state.", "r²SCAN puts Cu's and Ag's filled d levels too high, so such a compound's gap is typically 0.6 to 1.1 eV too narrow, and can close."], "structure": {"cell": {"a": 4.091, "b": 17.466, "c": 11.437}, "sites": [["Ag", "4a", 0, 0.2283, 0], ["La", "4a", 0, 0.1166, 0.2901], ["La", "4a", 0, 0.1264, 0.67], ["In", "4a", 0, 0.4131, 0.4665], ["S", "4a", 0, 0.0313, 0.0553], ["S", "4a", 0, 0.3, 0.3269], ["S", "4a", 0, 0.3071, 0.6462], ["S", "4a", 0, 0.3691, 0.9837], ["S", "4a", 0, 0.4872, 0.2716]], "relaxed_in": "r²SCAN", "starting_structure": "a calculated one from the Alexandria database"}, "values": {"mean_charges_e": {"Ag": 0.4, "La": 1.95, "In": 1.37, "S": -1.13}, "charges_of_unlike_sites_e": {"S1": -1.03, "S2": -1.11, "S3": -1.14, "S4": -1.19, "S5": -1.19}, "mean_basin_volumes_Å3": {"Ag": 18.8, "La": 20.9, "In": 15.7, "S": 25.6}}, "ground_state": {"method": "r²SCAN", "program": "our DFT code", "energy_above_hull_meV_per_atom": 34, "magnetic_order": "none"}, "run_times": {"this_property": ["Our DFT code, r²SCAN single point with Bader charges (18 atoms, 120 k-points): 65 s on 4 vCPUs (AMD EPYC)."]}}